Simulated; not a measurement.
{"formula": "Ag4CdGe2S7", "space_group": "Cc", "property": "effective masses", "method": {"name": "r²SCAN without spin–orbit coupling or phonons, as the bare bands' conductivity masses, averaged over each edge's carriers at 300 K", "program": "The DFT code and BoltzTraP2 26.3.1", "known_error": "In our tests against HSE06 with spin–orbit coupling, r²SCAN's mean masses were 8% off for the electrons of 12 semiconductors and 13% off for the holes of nine, which were mostly too light."}, "notes": ["A carrier's mass is the harmonic mean over directions.", "The distance to the next band is the least at one k-point, among the states within 0.1 eV of the edge.", "Coordinates of k are in the reciprocal axes of the conventional cell.", "The remaining notes are on the crystal's structure and ground state.", "r²SCAN puts Cu's and Ag's filled d levels too high, so such a compound's gap is typically 0.6 to 1.1 eV too narrow, and can close."], "values": {"electron_mass_mₑ": 0.19, "electron_masses_by_direction_mₑ": {"at 31° from the normal to the bc plane": 0.16, "at 31° from c": 0.2, "along b": 0.21}, "electron_density_of_states_mass_mₑ": 0.18, "effective_density_of_conduction_states_at_300_K_per_cm3": 1.9e+18, "conduction_bottom_at": "Γ", "distance_to_the_next_conduction_band_eV": 1.01, "hole_mass_mₑ": 1.7, "hole_masses_by_direction_mₑ": {"along b": 1.2, "at 4° from c": 1.2, "at 4° from the normal to the bc plane": 9.6}, "hole_density_of_states_mass_mₑ": 2.7, "effective_density_of_valence_states_at_300_K_per_cm3": 1.1e+20, "valence_top_at": "near k = (0, 0.55, 0)", "distance_to_the_next_valence_band_eV": 0.03}, "structure": {"cell": {"a": 17.572, "b": 6.835, "c": 10.584, "beta": 93.32}, "sites": [["Ag", "4a", 0, 0.118, 0], ["Ag", "4a", 0.0673, 0.2994, 0.3559], ["Ag", "4a", 0.2172, 0.3154, 0.075], ["Ag", "4a", 0.2752, 0.1696, 0.4548], ["Cd", "4a", 0.4269, 0.1694, 0.1663], ["Ge", "4a", 0.1375, 0.1798, 0.7113], ["Ge", "4a", 0.3484, 0.3284, 0.7854], ["S", "4a", 0.0455, 0.3249, 0.8144], ["S", "4a", 0.1092, 0.1254, 0.1665], ["S", "4a", 0.1634, 0.3412, 0.5412], ["S", "4a", 0.2438, 0.1728, 0.8575], ["S", "4a", 0.3178, 0.3588, 0.2559], ["S", "4a", 0.3892, 0.1855, 0.6134], ["S", "4a", 0.4391, 0.2927, 0.9386]], "relaxed_in": "r²SCAN", "starting_structure": "a calculated one from the Materials Project"}, "ground_state": {"method": "r²SCAN", "program": "dft", "energy_above_hull_meV_per_atom": 2, "magnetic_order": "none"}, "run_times": {"this_property": ["r²SCAN single point with band energies, 6 runs (28 atoms, 24 k-points): from 46 s (bands at 31 k-points) to 6.5 min (bands at 320 k-points) on 16 vCPUs, summing to 18 min.", "BoltzTraP2, band interpolation and Boltzmann transport (28 atoms, 7 bands, 454 irreducible k-points): 20 s on 4 vCPUs (AMD EPYC).", "Together these used 4.8 vCPU-hours."]}}